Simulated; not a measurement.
{"formula": "V4MnGa", "space_group": "P4/mmm", "property": "plasma frequency and Fermi velocity", "method": {"name": "r²SCAN", "program": "The DFT code and BoltzTraP2 26.3.1", "known_error": "In our tests on 28 metals, its plasma frequencies missed the measured ones by 13% in the median and were mostly too high, most of all in the magnets Fe and FeSn, at 1.7 and 2.6 times the measured."}, "notes": ["BoltzTraP2 interpolated the bands from 816 irreducible k-points. The sums over the Fermi surface are at 300 K, without spin–orbit coupling. The plasma frequency is Drude's, unscreened. All electrons are taken to have one mean free path λ, which isn't calculated. Correlations that make electrons heavier are left out.", "These are the figures of the magnetic order that is given, and can change much with that order.", "The remaining notes are on the crystal's structure and ground state.", "r²SCAN can give a metal moments that are too large, or that the real one lacks, and can choose the wrong order.", "r²SCAN's large moments on V made several metals' volumes over 5% too large in our tests."], "values": {"plasma_frequency_eV": 2.27, "rms_fermi_velocity_1e5_m_per_s": 1.89, "resistivity_times_mean_free_path_1e-16_ohm_m2": 22.2, "lowest_plasma_frequency_eV": 1.43, "highest_plasma_frequency_eV": 2.59, "resistivity_times_mean_free_path_along_best_axis_1e-16_ohm_m2": 18.3, "resistivity_times_mean_free_path_along_worst_axis_1e-16_ohm_m2": 39.2}, "structure": {"cell": {"a": 3.1, "c": 8.646}, "sites": [["V", "2g", 0, 0, 0.3337], ["V", "2h", 0.5, 0.5, 0.1745], ["Mn", "1a", 0, 0, 0], ["Ga", "1d", 0.5, 0.5, 0.5]], "relaxed_in": "r²SCAN", "starting_structure": "a calculated one from the Open Quantum Materials Database"}, "ground_state": {"method": "r²SCAN", "program": "dft", "energy_above_hull_meV_per_atom": 94, "magnetic_order": "antiferromagnetic"}, "notes_on_the_results": {"notes": ["The plasma frequency is 2.59 eV in the ab plane and 1.43 along c, with a root mean square of 2.27. On their own k-mesh, these sums have 0.77 states per eV and atom at the Fermi level.", "The resistivity times λ is 18.3 × 10⁻¹⁶ Ω m² in the ab plane and 39.2 along c, with a harmonic mean of 22.2."]}, "run_times": {"this_property": ["r²SCAN single point with band energies, 8 runs (12 atoms, 512 k-points, spin-polarised): from 15 s (bands at 63 k-points) to 1.7 min (bands at 320 k-points) on 16 vCPUs, summing to 4.8 min.", "BoltzTraP2, band interpolation and Boltzmann transport, 4 runs (12 atoms): from 6 s (26 bands, 63 irreducible k-points) to 13 s (28 bands, 816 irreducible k-points) on 4 vCPUs (AMD EPYC), summing to 33 s.", "Together these used 79 vCPU-minutes."]}}